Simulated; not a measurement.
{"material": "RhSi on AlSb(001)", "family": "semiconductors under one contact", "design": {"semiconductor": "AlSb", "face": "(001)", "contact": "RhSi"}, "name": "RhSi on AlSb(001)", "semiconductor": "AlSb", "semiconductor_face": "(001)", "contact": "RhSi", "contact_structure": "FeSi type", "contact_space_group": "P2_13", "spin": "none, so any magnetic order is left out", "terminating_element": null, "segregated_element": null, "method": "Periodic cells of alternating semiconductor and contact, each with two interfaces and its own orientation of the contact, which takes the strain. The learned potential PET-MAD chose each cell's endings and arrangement. Our DFT code then relaxed all but the semiconductor's middle in r²SCAN (PAW, 480 eV). A barrier joins r²SCAN's Fermi level to the bulk's HSE06 band edges through the electrostatic potential in that middle, with spin–orbit coupling in the valence edge. It and the interface energy are means of the cell's two interfaces. The interface energy is against the bulk semiconductor and the strained contact, whose strain energy is the learned potential's, at the chemical potentials given, which are in the middle of any range that is left free, and against the pure element for any added atoms. That with no reservoir has each cell at the potentials that favour it least, of those that the two crystals allow. A relaxation has settled once its forces are under 0.12 eV/Å and the next step promises under 0.03 eV, or once they are under 0.35 eV/Å and two steps have gained under 0.03 eV.", "check_against_measurements": {"summary": "The calculated electron barriers were compared with 84 published values, for cleanly laid metals and a few silicides on 16 semiconductors, and their difference between two semiconductors under one contact was 0.42 eV off (root mean square), or 0.38 eV without two partly finished cases. Diamond, SiC, GaN and ZnO were then set aside, as their barriers had been 0.6 to 1.2 eV off in separate checks of changing the contact, and on the other eleven it was 0.30 eV off, against 0.58 eV for predicting none, with barriers that were 0.16 eV too low on average, and nearly 0.4 eV on ZnS, ZnTe and CdTe. The difference between two contacts on one III–V crystal was worse than predicting none, and so was that between two nitrides or other such compounds on Si or Ge. On Ge, counting a later comparison, six of the seven contacts that were calculated under 0.35 eV measure 0.49 to 0.60. The ordered alloys, InAs, GaSb, AlSb, AlP, BP, BAs, BeTe, CdSe, the polar faces of CdS, compound contacts on any of these but Si and Ge, hole barriers, interface energies and the effect of changing the face are unchecked.", "properties": {"electron barrier": {"bar": "missed, with an error in a change of 0.42 eV, against a bar of 0.40 and 1.50 for predicting no change, once two partly finished cases are counted", "least_change_taken_as_resolved": "0.45 eV"}}, "failed": {"a barrier's change between two contacts on one III–V crystal": "an error in a change of 0.22 eV, against a bar of 0.40 and 0.17 for predicting no change", "a barrier's change between two nitrides or other such compounds on Si or Ge": "an error in a change of 0.36 eV, against a bar of 0.40 and 0.26 for predicting no change"}}, "notes": ["every interface is clean and at 0 K; the search lets the outer 3 to 4 Å of each crystal mix, which for a reactive metal can take up most or all of the contact, as that may be only 11 Å thick", "the search is short and can miss the lowest arrangement, and the barriers have no image lowering or band bending", "the k-mesh is shifted to leave out the zone's centre, so states at a band's very edge aren't sampled; a negative barrier means that the Fermi level lies in the band, and its size is rough", "VASP supplied the band edges' small steps from the k-mesh to the true extrema, and the spin–orbit shift"], "caution": "Some of these results are doubtful; see the notes after them.", "electron_barrier_eV": 0.94, "hole_barrier_eV": 0.63, "hse06_band_gap_eV": 1.57, "interface_energy_J_per_m2": 0.86, "interface_energy_with_no_reservoir_J_per_m2": 1.5, "values_are": "means over the cells", "cells_without_a_result": 0, "barrier_standard_error_eV": 0.1, "barrier_standard_error_is": "from the 0.14 eV by which such a contact's cells usually scatter", "chemical_potentials_against_the_elements_eV": {"Al": -0.27, "Sb": -0.27, "Rh": -0.81, "Si": -0.81}, "cells": [{"contact_face": "(100)", "contact_strains_percent": [4.3, 4.3], "area_angstrom2": 95.5, "formula": "Al45Rh54Sb40Si45", "electron_barrier_eV": 0.98, "hole_barrier_eV": 0.59, "interface_energy_J_per_m2": 0.79, "rough_electron_barriers_at_the_semiconductors_upper_and_lower_faces_from_the_field_in_its_middle_eV": [0.87, 1.08], "k_mesh": [4, 4, 1], "largest_force_eV_per_angstrom": 0.053, "relaxation_settled": true, "thickest_mixed_layer_angstrom": 1.2, "contact_atoms": 99, "contact_atoms_over_3.6_angstrom_from_the_semiconductors": 57, "structure_from_the_learned_potential": {"lattice_angstrom": [[4.37, 8.74, 0.0], [-8.74, 4.37, 0.0], [-2.001, 0.508, 39.486]], "species": ["Rh", "Si", "Rh", "Si", "Si", "Rh", "Rh", "Si", "Rh", "Rh", "Rh", "Rh", "Si", "Si", "Si", "Al", "Si", "Rh", "Al", "Al", "Al", "Rh", "Rh", "Rh", "Al", "Sb", "Sb", "Sb", "Sb", "Sb", "Al", "Al", "Al", "Al", "Al", "Sb", "Sb", "Sb", "Sb", "Sb", "Al", "Al", "Al", "Al", "Al", "Sb", "Sb", "Sb", "Sb", "Sb", "Al", "Al", "Al", "Al", "Al", "Sb", "Sb", "Sb", "Sb", "Sb", "Al", "Al", "Al", "Al", "Al", "Sb", "Sb", "Sb", "Sb", "Sb", "Al", "Al", "Al", "Al", "Al", "Sb", "Sb", "Sb", "Sb", "Sb", "Al", "Al", "Al", "Al", "Al", "Sb", "Sb", "Sb", "Sb", "Sb", "Al", "Al", "Al", "Al", "Al", "Sb", "Sb", "Sb", "Sb", "Sb", "Al", "Rh", "Rh", "Al", "Al", "Si", "Rh", "Al", "Rh", "Rh", "Al", "Rh", "Rh", "Rh", "Si", "Rh", "Si", "Rh", "Si", "Si", "Si", "Si", "Si", "Si", "Rh", "Rh", "Rh", "Rh", "Rh", "Rh", "Rh", "Rh", "Si", "Si", "Si", "Si", "Si", "Si", "Si", "Si", "Rh", "Rh", "Rh", "Rh", "Rh", "Rh", "Rh", "Rh", "Si", "Si", "Si", "Si", "Si", "Si", "Si", "Si", "Rh", "Rh", "Rh", "Rh", "Rh", "Rh", "Rh", "Rh", "Si", "Si", "Si", "Si", "Si", "Si", "Si", "Si", "Rh", "Rh", "Rh", "Rh", "Rh", "Rh", "Rh", "Rh", "Si", "Si", "Si", "Si"], "cartesian_positions_angstrom": [[-2.253, 1.84, -14.514], [-2.46, 10.074, -14.498], [-4.536, 8.511, -14.456], [-4.766, 5.701, -14.435], [1.885, 7.857, -14.407], [-6.552, 4.061, -14.39], [0.02, 6.229, -14.418], [-0.294, 3.461, -14.352], [-2.712, 6.32, -13.387], [3.854, 8.495, -13.194], [-0.489, 10.691, -13.23], [1.677, 4.052, -12.966], [-2.963, 3.807, -13.084], [-4.936, 10.46, -12.96], [-0.605, 8.197, -12.974], [-7.356, 5.914, -12.739], [-4.835, 7.469, -12.365], [-2.861, 9.067, -12.361], [1.656, 9.604, -12.267], [-0.522, 5.281, -12.177], [-2.63, 11.606, -12.161], [-0.994, 2.76, -12.163], [1.612, 6.886, -12.09], [-4.867, 5.099, -12.091], [-2.881, 6.363, -10.913], [2.119, 4.84, -10.354], [-6.586, 4.46, -10.088], [2.133, 8.444, -9.968], [-1.934, 3.999, -9.963], [-2.258, 8.709, -9.836], [-4.349, 4.346, -8.617], [-4.508, 8.834, -8.543], [-0.004, 0.024, -8.52], [0.182, 4.392, -8.479], [-0.022, 8.736, -8.428], [-4.361, 2.217, -6.959], [-4.397, 6.571, -7.035], [-4.379, 10.968, -6.944], [0.023, 2.19, -6.954], [0.001, 6.544, -6.917], [2.185, 6.555, -5.408], [-2.185, 2.185, -5.408], [-2.185, 6.555, -5.408], [-2.185, 10.925, -5.408], [-6.555, 6.555, -5.408], [2.185, 8.74, -3.863], [-2.185, 4.37, -3.863], [-2.185, 8.74, -3.863], [-6.555, 4.37, -3.863], [2.185, 4.37, -3.863], [-4.37, 8.74, -2.318], [0.0, 0.0, -2.318], [0.0, 4.37, -2.318], [0.0, 8.74, -2.318], [-4.37, 4.37, -2.318], [-4.37, 10.925, -0.772], [0.0, 2.185, -0.772], [0.0, 6.555, -0.772], [-4.37, 2.185, -0.772], [-4.37, 6.555, -0.772], [-2.185, 6.555, 0.772], [-2.185, 10.925, 0.772], [-6.555, 6.555, 0.772], [2.185, 6.555, 0.772], [-2.185, 2.185, 0.772], [-2.185, 8.74, 2.318], [-6.555, 4.37, 2.318], [2.185, 4.37, 2.318], [2.185, 8.74, 2.318], [-2.185, 4.37, 2.318], [0.0, 4.37, 3.863], [0.0, 8.74, 3.863], [-4.37, 4.37, 3.863], [-4.37, 8.74, 3.863], [-4.37, 13.11, 3.863], [0.0, 6.555, 5.408], [-4.37, 2.185, 5.408], [-4.37, 6.555, 5.408], [-4.37, 10.925, 5.408], [0.0, 2.185, 5.408], [-6.552, 6.612, 6.966], [2.217, 6.393, 6.989], [-2.191, 2.238, 6.906], [-2.181, 6.557, 6.948], [-2.216, 10.962, 6.928], [2.249, 8.723, 8.32], [-2.264, 8.781, 8.421], [-6.595, 4.416, 8.49], [-2.106, 4.373, 8.535], [-6.396, 8.633, 8.73], [0.046, 8.857, 9.718], [-4.383, 4.369, 9.954], [-0.081, 0.274, 9.984], [0.066, 4.328, 10.17], [-4.051, 8.487, 10.464], [-4.758, 11.014, 11.22], [-0.85, 6.86, 11.286], [-4.326, 2.179, 11.394], [-4.836, 5.837, 12.154], [-0.29, 1.997, 12.166], [-2.391, 10.071, 12.5], [-0.015, 4.574, 12.598], [-3.04, 7.69, 12.624], [1.786, 6.295, 12.819], [-2.161, 5.467, 13.536], [-6.722, 8.049, 13.62], [-2.448, 2.787, 13.582], [-4.248, 12.308, 13.677], [-6.921, 5.44, 13.694], [-4.79, 9.557, 13.75], [0.246, 9.693, 13.758], [-0.3, 7.264, 13.835], [-4.243, 5.151, 14.834], [-2.061, 9.583, 14.887], [-6.156, 3.362, 14.883], [2.404, 7.407, 14.976], [-3.963, 7.666, 14.926], [0.096, 2.974, 15.01], [-1.768, 1.08, 15.02], [0.287, 5.408, 15.066], [-2.306, 3.906, 15.766], [-6.659, 6.244, 15.877], [-4.457, 10.542, 15.887], [-0.135, 8.339, 15.955], [-4.191, 2.421, 15.976], [2.321, 4.654, 16.063], [-8.515, 4.643, 16.065], [-2.044, 6.84, 16.067], [-4.75, 6.858, 17.114], [-0.469, 4.671, 17.189], [-2.538, 11.251, 17.132], [1.808, 9.068, 17.189], [-4.818, 4.398, 17.202], [-0.503, 2.197, 17.274], [-2.65, 8.78, 17.261], [1.752, 6.596, 17.292], [-2.27, 5.858, 18.195], [-6.611, 8.013, 18.193], [-0.089, 10.232, 18.159], [-4.403, 12.394, 18.199], [-6.839, 5.171, 18.314], [-2.54, 2.976, 18.322], [-4.676, 9.538, 18.315], [-0.299, 7.354, 18.33], [-4.154, 5.157, 19.413], [0.221, 2.958, 19.415], [-1.96, 9.531, 19.421], [2.437, 7.346, 19.438], [-6.287, 3.238, 19.545], [-1.916, 1.061, 19.556], [-4.107, 7.6, 19.531], [0.238, 5.403, 19.547], [-6.667, 6.165, 20.469], [-2.321, 3.959, 20.471], [-4.493, 10.518, 20.48], [-0.112, 8.34, 20.482], [-4.257, 2.473, 20.61], [0.139, 0.296, 20.594], [-2.053, 6.845, 20.592], [2.294, 4.648, 20.586], [-4.77, 6.862, 21.696], [-0.434, 4.648, 21.691], [-2.604, 11.224, 21.705], [1.775, 9.042, 21.695], [-4.822, 4.401, 21.835], [-0.456, 2.208, 21.854], [-2.648, 8.769, 21.815], [1.754, 6.58, 21.855], [-2.245, 5.813, 22.751], [-6.664, 8.009, 22.752], [-0.078, 10.168, 22.752], [-4.442, 12.422, 22.76], [-6.87, 5.213, 22.852], [-2.489, 2.987, 22.874], [-4.723, 9.559, 22.837], [-0.288, 7.358, 22.866], [-4.139, 5.12, 23.964], [0.128, 2.998, 24.025], [-2.043, 9.48, 23.975], [2.399, 7.376, 23.979], [-6.318, 3.252, 24.114], [-1.869, 1.092, 24.199], [-3.984, 7.628, 24.028], [0.095, 5.423, 24.244]]}, "structure_relaxed_in_r2scan": {"lattice_angstrom": [[4.37, 8.74, 0.0], [-8.74, 4.37, 0.0], [-2.002, 0.525, 39.412]], "species": ["Rh", "Si", "Rh", "Si", "Si", "Rh", "Rh", "Si", "Rh", "Rh", "Rh", "Rh", "Si", "Si", "Si", "Al", "Si", "Rh", "Al", "Al", "Al", "Rh", "Rh", "Rh", "Al", "Sb", "Sb", "Sb", "Sb", "Sb", "Al", "Al", "Al", "Al", "Al", "Sb", "Sb", "Sb", "Sb", "Sb", "Al", "Al", "Al", "Al", "Al", "Sb", "Sb", "Sb", "Sb", "Sb", "Al", "Al", "Al", "Al", "Al", "Sb", "Sb", "Sb", "Sb", "Sb", "Al", "Al", "Al", "Al", "Al", "Sb", "Sb", "Sb", "Sb", "Sb", "Al", "Al", "Al", "Al", "Al", "Sb", "Sb", "Sb", "Sb", "Sb", "Al", "Al", "Al", "Al", "Al", "Sb", "Sb", "Sb", "Sb", "Sb", "Al", "Al", "Al", "Al", "Al", "Sb", "Sb", "Sb", "Sb", "Sb", "Al", "Rh", "Rh", "Al", "Al", "Si", "Rh", "Al", "Rh", "Rh", "Al", "Rh", "Rh", "Rh", "Si", "Rh", "Si", "Rh", "Si", "Si", "Si", "Si", "Si", "Si", "Rh", "Rh", "Rh", "Rh", "Rh", "Rh", "Rh", "Rh", "Si", "Si", "Si", "Si", "Si", "Si", "Si", "Si", "Rh", "Rh", "Rh", "Rh", "Rh", "Rh", "Rh", "Rh", "Si", "Si", "Si", "Si", "Si", "Si", "Si", "Si", "Rh", "Rh", "Rh", "Rh", "Rh", "Rh", "Rh", "Rh", "Si", "Si", "Si", "Si", "Si", "Si", "Si", "Si", "Rh", "Rh", "Rh", "Rh", "Rh", "Rh", "Rh", "Rh", "Si", "Si", "Si", "Si"], "cartesian_positions_angstrom": [[-2.207, 1.784, -14.496], [-2.434, 10.046, -14.483], [-4.479, 8.468, -14.467], [-4.756, 5.687, -14.408], [1.894, 7.861, -14.395], [-6.533, 4.027, -14.376], [0.028, 6.164, -14.431], [-0.27, 3.446, -14.327], [-2.706, 6.304, -13.37], [3.876, 8.474, -13.149], [-0.471, 10.682, -13.223], [1.728, 4.043, -12.957], [-2.934, 3.786, -13.075], [-4.901, 10.433, -12.947], [-0.552, 8.18, -12.974], [-7.332, 5.92, -12.763], [-4.813, 7.451, -12.355], [-2.834, 9.023, -12.355], [1.639, 9.604, -12.257], [-0.508, 5.258, -12.193], [-2.606, 11.568, -12.14], [-0.988, 2.736, -12.132], [1.626, 6.882, -12.101], [-4.834, 5.077, -12.07], [-2.881, 6.428, -10.899], [2.087, 4.829, -10.344], [-6.577, 4.441, -10.082], [2.179, 8.41, -9.974], [-1.945, 4.03, -9.972], [-2.275, 8.764, -9.809], [-4.354, 4.334, -8.608], [-4.543, 8.844, -8.541], [0.018, 0.037, -8.519], [0.16, 4.421, -8.468], [0.008, 8.744, -8.467], [-4.357, 2.206, -6.953], [-4.401, 6.57, -7.031], [-4.384, 10.976, -6.935], [0.02, 2.207, -6.954], [0.004, 6.573, -6.913], [2.185, 6.555, -5.408], [-2.185, 2.185, -5.408], [-2.185, 6.555, -5.408], [-2.185, 10.925, -5.408], [-6.555, 6.555, -5.408], [2.185, 8.74, -3.863], [-2.185, 4.37, -3.863], [-2.185, 8.74, -3.863], [-6.555, 4.37, -3.863], [2.185, 4.37, -3.863], [-4.37, 8.74, -2.318], [0.0, 0.0, -2.318], [0.0, 4.37, -2.318], [0.0, 8.74, -2.318], [-4.37, 4.37, -2.318], [-4.37, 10.925, -0.772], [0.0, 2.185, -0.772], [0.0, 6.555, -0.772], [-4.37, 2.185, -0.772], [-4.37, 6.555, -0.772], [-2.185, 6.555, 0.772], [-2.185, 10.925, 0.772], [-6.555, 6.555, 0.772], [2.185, 6.555, 0.772], [-2.185, 2.185, 0.772], [-2.185, 8.74, 2.318], [-6.555, 4.37, 2.318], [2.185, 4.37, 2.318], [2.185, 8.74, 2.318], [-2.185, 4.37, 2.318], [0.0, 4.37, 3.863], [0.0, 8.74, 3.863], [-4.37, 4.37, 3.863], [-4.37, 8.74, 3.863], [-4.37, 13.11, 3.863], [0.0, 6.555, 5.408], [-4.37, 2.185, 5.408], [-4.37, 6.555, 5.408], [-4.37, 10.925, 5.408], [0.0, 2.185, 5.408], [-6.554, 6.614, 6.974], [2.22, 6.425, 7.006], [-2.197, 2.231, 6.908], [-2.178, 6.547, 6.953], [-2.214, 10.973, 6.94], [2.224, 8.748, 8.354], [-2.243, 8.777, 8.425], [-6.599, 4.432, 8.51], [-2.112, 4.358, 8.539], [-6.392, 8.647, 8.736], [0.037, 8.846, 9.798], [-4.38, 4.393, 9.972], [-0.086, 0.313, 10.008], [0.059, 4.358, 10.185], [-4.031, 8.533, 10.462], [-4.814, 11.037, 11.192], [-0.858, 6.802, 11.276], [-4.425, 2.204, 11.412], [-4.827, 5.833, 12.2], [-0.266, 1.99, 12.201], [-2.454, 10.121, 12.554], [-0.013, 4.541, 12.611], [-3.029, 7.681, 12.581], [1.805, 6.255, 12.855], [-2.159, 5.448, 13.56], [-6.739, 8.022, 13.651], [-2.454, 2.742, 13.555], [-4.209, 12.231, 13.705], [-6.914, 5.444, 13.726], [-4.78, 9.503, 13.765], [0.257, 9.638, 13.746], [-0.262, 7.23, 13.812], [-4.269, 5.135, 14.871], [-2.105, 9.576, 14.928], [-6.182, 3.344, 14.915], [2.419, 7.386, 15.005], [-3.918, 7.638, 14.917], [0.019, 2.973, 15.051], [-1.789, 1.054, 15.041], [0.26, 5.415, 15.118], [-2.289, 3.876, 15.777], [-6.668, 6.283, 15.904], [-4.425, 10.529, 15.898], [-0.105, 8.356, 15.942], [-4.187, 2.36, 15.924], [2.307, 4.634, 16.058], [-8.497, 4.615, 16.048], [-2.001, 6.807, 16.04], [-4.692, 6.878, 17.116], [-0.428, 4.682, 17.25], [-2.452, 11.264, 17.184], [1.879, 9.074, 17.245], [-4.794, 4.375, 17.214], [-0.511, 2.178, 17.29], [-2.635, 8.756, 17.271], [1.785, 6.597, 17.312], [-2.27, 5.856, 18.192], [-6.622, 7.983, 18.188], [-0.1, 10.211, 18.143], [-4.399, 12.386, 18.19], [-6.838, 5.238, 18.261], [-2.581, 3.03, 18.248], [-4.683, 9.584, 18.252], [-0.284, 7.41, 18.3], [-4.183, 5.143, 19.431], [0.151, 2.94, 19.447], [-2.003, 9.518, 19.446], [2.418, 7.328, 19.477], [-6.277, 3.271, 19.542], [-1.897, 1.095, 19.551], [-4.105, 7.617, 19.526], [0.247, 5.435, 19.55], [-6.637, 6.194, 20.44], [-2.279, 3.961, 20.434], [-4.436, 10.528, 20.436], [-0.07, 8.365, 20.458], [-4.219, 2.424, 20.544], [0.185, 0.249, 20.533], [-2.013, 6.795, 20.532], [2.33, 4.58, 20.508], [-4.695, 6.86, 21.715], [-0.359, 4.676, 21.715], [-2.526, 11.257, 21.735], [1.855, 9.072, 21.715], [-4.824, 4.37, 21.81], [-0.441, 2.196, 21.827], [-2.642, 8.755, 21.772], [1.773, 6.558, 21.826], [-2.257, 5.81, 22.699], [-6.661, 7.994, 22.688], [-0.082, 10.157, 22.694], [-4.444, 12.414, 22.709], [-6.899, 5.285, 22.786], [-2.493, 3.04, 22.803], [-4.731, 9.626, 22.74], [-0.286, 7.414, 22.793], [-4.166, 5.071, 23.957], [0.119, 2.988, 24.019], [-2.058, 9.459, 23.947], [2.39, 7.364, 23.973], [-6.285, 3.286, 24.064], [-1.883, 1.112, 24.158], [-3.98, 7.664, 23.98], [0.133, 5.447, 24.176]]}}, {"contact_face": "(100)", "contact_strains_percent": [4.3, 4.3], "area_angstrom2": 95.5, "formula": "Al47Rh53Sb41Si47", "electron_barrier_eV": 0.91, "hole_barrier_eV": 0.66, "interface_energy_J_per_m2": 0.93, "rough_electron_barriers_at_the_semiconductors_upper_and_lower_faces_from_the_field_in_its_middle_eV": [0.98, 0.84], "k_mesh": [4, 4, 1], "largest_force_eV_per_angstrom": 0.075, "relaxation_settled": true, "thickest_mixed_layer_angstrom": 2.5, "contact_atoms": 100, "contact_atoms_over_3.6_angstrom_from_the_semiconductors": 59, "structure_from_the_learned_potential": {"lattice_angstrom": [[4.37, 8.74, 0.0], [-8.74, 4.37, 0.0], [0.384, 2.14, 40.386]], "species": ["Si", "Si", "Si", "Rh", "Rh", "Si", "Rh", "Rh", "Rh", "Rh", "Rh", "Rh", "Si", "Si", "Al", "Si", "Si", "Si", "Si", "Rh", "Al", "Rh", "Rh", "Rh", "Al", "Al", "Al", "Al", "Rh", "Sb", "Sb", "Sb", "Sb", "Sb", "Al", "Al", "Al", "Al", "Al", "Sb", "Sb", "Sb", "Sb", "Sb", "Al", "Al", "Al", "Al", "Al", "Sb", "Sb", "Sb", "Sb", "Sb", "Al", "Al", "Al", "Al", "Al", "Sb", "Sb", "Sb", "Sb", "Sb", "Al", "Al", "Al", "Al", "Al", "Sb", "Sb", "Sb", "Sb", "Sb", "Al", "Al", "Al", "Al", "Al", "Sb", "Sb", "Sb", "Sb", "Sb", "Al", "Al", "Al", "Al", "Al", "Sb", "Sb", "Sb", "Sb", "Sb", "Al", "Al", "Al", "Al", "Al", "Sb", "Sb", "Sb", "Sb", "Sb", "Sb", "Al", "Al", "Al", "Si", "Al", "Al", "Al", "Rh", "Rh", "Rh", "Rh", "Rh", "Rh", "Rh", "Si", "Si", "Rh", "Si", "Si", "Si", "Si", "Si", "Si", "Rh", "Rh", "Rh", "Rh", "Rh", "Rh", "Rh", "Rh", "Si", "Si", "Si", "Si", "Si", "Si", "Si", "Si", "Rh", "Rh", "Rh", "Rh", "Rh", "Rh", "Rh", "Rh", "Si", "Si", "Si", "Si", "Si", "Si", "Si", "Si", "Rh", "Rh", "Rh", "Rh", "Rh", "Rh", "Rh", "Rh", "Si", "Si", "Si", "Si", "Si", "Si", "Si", "Si", "Rh", "Rh", "Rh", "Rh", "Rh", "Rh", "Rh", "Rh", "Si", "Si", "Si", "Si"], "cartesian_positions_angstrom": [[-0.446, 9.388, -15.018], [-4.665, 11.577, -15.013], [-6.874, 7.14, -15.005], [-2.018, 11.329, -15.034], [-4.181, 6.836, -15.039], [-2.5, 5.005, -14.985], [0.271, 4.792, -15.015], [2.503, 9.149, -14.814], [-4.094, 9.496, -13.812], [-1.915, 3.027, -13.745], [0.327, 7.464, -13.688], [-6.264, 5.184, -13.668], [-2.326, 7.663, -13.704], [2.241, 5.273, -13.675], [-4.447, 3.352, -13.45], [0.065, 0.931, -13.421], [1.112, 9.752, -12.895], [-0.645, 5.013, -12.888], [-2.899, 11.706, -12.838], [-1.409, 9.762, -12.794], [-5.088, 7.226, -12.704], [0.962, 3.187, -12.706], [-3.053, 5.533, -12.654], [3.398, 7.397, -12.648], [-1.116, 2.594, -11.406], [1.326, 6.511, -11.358], [-1.412, 6.966, -11.376], [-4.538, 9.804, -11.392], [0.248, 8.658, -10.912], [2.81, 8.874, -10.414], [1.889, 4.049, -10.254], [-6.506, 4.072, -10.067], [-2.046, 9.881, -10.085], [-2.362, 4.582, -10.057], [-4.4, 8.779, -8.698], [0.132, 8.708, -8.529], [-0.14, 4.416, -8.492], [-4.438, 4.32, -8.438], [-8.561, 4.314, -8.4], [-4.332, 2.132, -6.926], [-4.36, 6.601, -7.04], [-4.412, 10.848, -6.961], [-0.019, 2.192, -6.967], [0.012, 6.574, -6.939], [2.185, 6.555, -5.408], [-2.185, 2.185, -5.408], [-2.185, 6.555, -5.408], [-2.185, 10.925, -5.408], [-6.555, 6.555, -5.408], [2.185, 8.74, -3.863], [-2.185, 4.37, -3.863], [-2.185, 8.74, -3.863], [-6.555, 4.37, -3.863], [2.185, 4.37, -3.863], [-4.37, 8.74, -2.318], [0.0, 0.0, -2.318], [0.0, 4.37, -2.318], [0.0, 8.74, -2.318], [-4.37, 4.37, -2.318], [-4.37, 10.925, -0.772], [0.0, 2.185, -0.772], [0.0, 6.555, -0.772], [-4.37, 2.185, -0.772], [-4.37, 6.555, -0.772], [-2.185, 6.555, 0.772], [-2.185, 10.925, 0.772], [-6.555, 6.555, 0.772], [2.185, 6.555, 0.772], [-2.185, 2.185, 0.772], [-2.185, 8.74, 2.318], [-6.555, 4.37, 2.318], [2.185, 4.37, 2.318], [2.185, 8.74, 2.318], [-2.185, 4.37, 2.318], [0.0, 4.37, 3.863], [0.0, 8.74, 3.863], [-4.37, 4.37, 3.863], [-4.37, 8.74, 3.863], [-4.37, 13.11, 3.863], [0.0, 6.555, 5.408], [-4.37, 2.185, 5.408], [-4.37, 6.555, 5.408], [-4.37, 10.925, 5.408], [0.0, 2.185, 5.408], [-6.566, 6.58, 6.904], [2.158, 6.536, 6.961], [-2.184, 2.219, 6.981], [-2.166, 6.521, 6.941], [-2.172, 10.896, 6.951], [-6.507, 4.405, 8.418], [-2.113, 8.684, 8.49], [2.037, 4.324, 8.504], [2.187, 8.739, 8.495], [-2.213, 4.413, 8.594], [-4.418, 8.681, 9.823], [-4.288, 13.053, 9.936], [-4.445, 4.499, 10.108], [0.037, 8.866, 10.12], [-0.09, 4.32, 10.256], [-4.0, 10.759, 11.327], [0.704, 6.657, 11.584], [-0.337, 1.917, 11.663], [-4.678, 6.779, 11.672], [-4.429, 2.343, 11.674], [-2.282, 5.246, 12.777], [-7.034, 7.502, 12.922], [2.907, 7.437, 12.978], [-2.16, 9.713, 13.1], [-0.517, 7.058, 13.867], [-4.922, 9.294, 13.904], [-2.798, 2.504, 13.884], [-7.122, 4.773, 13.926], [-3.199, 7.437, 13.982], [-0.966, 0.854, 14.057], [1.236, 5.288, 14.07], [-5.453, 2.942, 14.134], [-0.925, 8.93, 15.17], [-3.142, 4.69, 15.225], [1.258, 2.522, 15.275], [1.527, 8.857, 15.285], [-5.04, 6.647, 15.301], [3.387, 6.945, 15.354], [-0.633, 4.473, 15.315], [-2.948, 11.141, 15.369], [0.015, 0.589, 16.206], [-2.201, 7.123, 16.183], [-4.327, 2.781, 16.187], [2.204, 4.972, 16.213], [-3.666, 9.076, 16.346], [-5.869, 4.683, 16.382], [-1.488, 2.521, 16.375], [0.671, 6.876, 16.386], [-1.475, 5.241, 17.472], [0.696, 9.621, 17.459], [-5.816, 7.438, 17.492], [-3.655, 11.81, 17.557], [-3.932, 5.31, 17.587], [-1.739, 9.676, 17.579], [0.44, 3.127, 17.609], [2.576, 7.512, 17.644], [-2.507, 2.738, 18.499], [-0.325, 7.1, 18.511], [-6.834, 4.928, 18.528], [-4.65, 9.305, 18.507], [-3.162, 7.356, 18.642], [-5.341, 2.97, 18.656], [1.188, 5.169, 18.658], [-1.013, 0.806, 18.666], [-3.171, 4.623, 19.754], [-0.987, 8.99, 19.756], [1.186, 2.442, 19.762], [3.36, 6.8, 19.777], [-5.096, 6.783, 19.873], [-2.909, 11.142, 19.885], [-0.733, 4.577, 19.877], [1.443, 8.958, 19.889], [-2.176, 7.132, 20.802], [-4.351, 2.772, 20.804], [2.17, 4.964, 20.815], [-0.011, 0.606, 20.806], [-5.851, 4.735, 20.919], [-3.658, 9.09, 20.939], [-1.496, 2.534, 20.943], [0.681, 6.913, 20.94], [-1.472, 5.236, 22.043], [0.695, 9.617, 22.062], [-5.853, 7.446, 22.031], [-3.672, 11.841, 22.023], [-3.922, 5.263, 22.183], [-1.74, 9.654, 22.171], [0.429, 3.129, 22.176], [2.611, 7.498, 22.175], [-2.488, 2.732, 23.107], [-0.344, 7.133, 23.089], [-6.873, 4.967, 23.059], [-4.688, 9.267, 23.076], [-3.115, 7.299, 23.187], [-5.344, 2.993, 23.162], [1.216, 5.177, 23.204], [-0.988, 0.816, 23.242], [-3.17, 4.598, 24.333], [-1.009, 9.096, 24.385], [1.198, 2.52, 24.329], [3.382, 6.822, 24.298], [-5.077, 6.804, 24.504], [-2.911, 11.078, 24.376], [-0.712, 4.541, 24.454], [1.466, 9.031, 24.509]]}, "structure_relaxed_in_r2scan": {"lattice_angstrom": [[4.37, 8.74, 0.0], [-8.74, 4.37, 0.0], [0.393, 2.151, 40.33]], "species": ["Si", "Si", "Si", "Rh", "Rh", "Si", "Rh", "Rh", "Rh", "Rh", "Rh", "Rh", "Si", "Si", "Al", "Si", "Si", "Si", "Si", "Rh", "Al", "Rh", "Rh", "Rh", "Al", "Al", "Al", "Al", "Rh", "Sb", "Sb", "Sb", "Sb", "Sb", "Al", "Al", "Al", "Al", "Al", "Sb", "Sb", "Sb", "Sb", "Sb", "Al", "Al", "Al", "Al", "Al", "Sb", "Sb", "Sb", "Sb", "Sb", "Al", "Al", "Al", "Al", "Al", "Sb", "Sb", "Sb", "Sb", "Sb", "Al", "Al", "Al", "Al", "Al", "Sb", "Sb", "Sb", "Sb", "Sb", "Al", "Al", "Al", "Al", "Al", "Sb", "Sb", "Sb", "Sb", "Sb", "Al", "Al", "Al", "Al", "Al", "Sb", "Sb", "Sb", "Sb", "Sb", "Al", "Al", "Al", "Al", "Al", "Sb", "Sb", "Sb", "Sb", "Sb", "Sb", "Al", "Al", "Al", "Si", "Al", "Al", "Al", "Rh", "Rh", "Rh", "Rh", "Rh", "Rh", "Rh", "Si", "Si", "Rh", "Si", "Si", "Si", "Si", "Si", "Si", "Rh", "Rh", "Rh", "Rh", "Rh", "Rh", "Rh", "Rh", "Si", "Si", "Si", "Si", "Si", "Si", "Si", "Si", "Rh", "Rh", "Rh", "Rh", "Rh", "Rh", "Rh", "Rh", "Si", "Si", "Si", "Si", "Si", "Si", "Si", "Si", "Rh", "Rh", "Rh", "Rh", "Rh", "Rh", "Rh", "Rh", "Si", "Si", "Si", "Si", "Si", "Si", "Si", "Si", "Rh", "Rh", "Rh", "Rh", "Rh", "Rh", "Rh", "Rh", "Si", "Si", "Si", "Si"], "cartesian_positions_angstrom": [[-0.498, 9.435, -14.999], [-4.673, 11.573, -15.014], [-6.877, 7.145, -15.012], [-2.075, 11.314, -15.039], [-4.185, 6.839, -15.054], [-2.506, 5.016, -14.966], [0.205, 4.695, -15.01], [2.495, 9.135, -14.826], [-4.076, 9.493, -13.808], [-1.954, 3.035, -13.746], [0.217, 7.575, -13.718], [-6.243, 5.192, -13.723], [-2.314, 7.659, -13.647], [2.256, 5.213, -13.632], [-4.46, 3.357, -13.449], [0.091, 0.893, -13.45], [1.106, 9.791, -12.916], [-0.645, 4.972, -12.859], [-2.88, 11.797, -12.81], [-1.43, 9.841, -12.755], [-5.074, 7.232, -12.722], [1.007, 3.172, -12.701], [-3.103, 5.523, -12.651], [3.436, 7.396, -12.661], [-1.136, 2.574, -11.441], [1.303, 6.438, -11.433], [-1.368, 6.867, -11.385], [-4.508, 9.857, -11.397], [0.243, 8.629, -10.949], [2.81, 8.855, -10.445], [1.948, 4.036, -10.238], [-6.569, 3.884, -10.012], [-2.067, 9.716, -9.989], [-2.328, 4.563, -10.021], [-4.387, 8.769, -8.657], [0.215, 8.715, -8.567], [-0.095, 4.473, -8.499], [-4.439, 4.325, -8.444], [-8.632, 4.332, -8.382], [-4.334, 2.131, -6.938], [-4.37, 6.593, -7.021], [-4.406, 10.853, -6.943], [-0.015, 2.232, -6.967], [0.02, 6.609, -6.931], [2.185, 6.555, -5.408], [-2.185, 2.185, -5.408], [-2.185, 6.555, -5.408], [-2.185, 10.925, -5.408], [-6.555, 6.555, -5.408], [2.185, 8.74, -3.863], [-2.185, 4.37, -3.863], [-2.185, 8.74, -3.863], [-6.555, 4.37, -3.863], [2.185, 4.37, -3.863], [-4.37, 8.74, -2.318], [0.0, 0.0, -2.318], [0.0, 4.37, -2.318], [0.0, 8.74, -2.318], [-4.37, 4.37, -2.318], [-4.37, 10.925, -0.772], [0.0, 2.185, -0.772], [0.0, 6.555, -0.772], [-4.37, 2.185, -0.772], [-4.37, 6.555, -0.772], [-2.185, 6.555, 0.772], [-2.185, 10.925, 0.772], [-6.555, 6.555, 0.772], [2.185, 6.555, 0.772], [-2.185, 2.185, 0.772], [-2.185, 8.74, 2.318], [-6.555, 4.37, 2.318], [2.185, 4.37, 2.318], [2.185, 8.74, 2.318], [-2.185, 4.37, 2.318], [0.0, 4.37, 3.863], [0.0, 8.74, 3.863], [-4.37, 4.37, 3.863], [-4.37, 8.74, 3.863], [-4.37, 13.11, 3.863], [0.0, 6.555, 5.408], [-4.37, 2.185, 5.408], [-4.37, 6.555, 5.408], [-4.37, 10.925, 5.408], [0.0, 2.185, 5.408], [-6.561, 6.56, 6.908], [2.156, 6.54, 6.965], [-2.183, 2.219, 6.996], [-2.169, 6.53, 6.948], [-2.169, 10.897, 6.966], [-6.49, 4.398, 8.437], [-2.13, 8.685, 8.508], [2.047, 4.317, 8.483], [2.182, 8.731, 8.51], [-2.224, 4.422, 8.594], [-4.435, 8.641, 9.861], [-4.281, 13.054, 9.95], [-4.434, 4.487, 10.158], [0.025, 8.84, 10.15], [-0.072, 4.324, 10.223], [-3.999, 10.741, 11.339], [0.739, 6.618, 11.56], [-0.433, 1.961, 11.603], [-4.748, 6.747, 11.73], [-4.395, 2.315, 11.701], [-2.206, 5.282, 12.832], [-7.131, 7.475, 12.917], [2.918, 7.438, 12.992], [-2.182, 9.67, 13.137], [-0.481, 7.071, 13.899], [-4.971, 9.27, 13.914], [-2.79, 2.55, 13.909], [-7.095, 4.788, 13.93], [-3.269, 7.434, 13.967], [-0.958, 0.855, 14.056], [1.226, 5.257, 14.076], [-5.469, 2.936, 14.126], [-0.912, 8.931, 15.196], [-3.178, 4.756, 15.292], [1.232, 2.555, 15.307], [1.526, 8.889, 15.303], [-5.064, 6.674, 15.329], [3.379, 6.968, 15.365], [-0.65, 4.488, 15.332], [-2.966, 11.156, 15.368], [0.016, 0.595, 16.216], [-2.225, 7.108, 16.19], [-4.323, 2.78, 16.185], [2.205, 4.97, 16.236], [-3.68, 9.087, 16.334], [-5.901, 4.678, 16.359], [-1.506, 2.515, 16.349], [0.67, 6.87, 16.381], [-1.45, 5.216, 17.506], [0.714, 9.601, 17.485], [-5.811, 7.413, 17.522], [-3.651, 11.792, 17.564], [-3.937, 5.305, 17.597], [-1.731, 9.669, 17.578], [0.418, 3.144, 17.631], [2.574, 7.51, 17.654], [-2.511, 2.749, 18.501], [-0.33, 7.118, 18.507], [-6.844, 4.937, 18.526], [-4.644, 9.318, 18.505], [-3.118, 7.374, 18.603], [-5.299, 2.986, 18.613], [1.232, 5.181, 18.638], [-0.97, 0.808, 18.627], [-3.173, 4.674, 19.774], [-0.992, 9.047, 19.778], [1.178, 2.483, 19.78], [3.368, 6.836, 19.792], [-5.067, 6.787, 19.876], [-2.878, 11.152, 19.893], [-0.714, 4.596, 19.88], [1.461, 8.996, 19.896], [-2.146, 7.123, 20.78], [-4.332, 2.754, 20.778], [2.207, 4.953, 20.789], [0.001, 0.587, 20.784], [-5.89, 4.716, 20.857], [-3.698, 9.072, 20.887], [-1.552, 2.512, 20.875], [0.635, 6.913, 20.868], [-1.448, 5.186, 22.067], [0.722, 9.571, 22.099], [-5.826, 7.385, 22.052], [-3.671, 11.792, 22.045], [-3.937, 5.274, 22.151], [-1.749, 9.646, 22.155], [0.406, 3.148, 22.138], [2.58, 7.505, 22.16], [-2.483, 2.745, 23.074], [-0.334, 7.141, 23.047], [-6.893, 4.986, 23.009], [-4.708, 9.303, 23.027], [-3.059, 7.331, 23.126], [-5.311, 3.016, 23.096], [1.298, 5.212, 23.101], [-0.936, 0.855, 23.169], [-3.203, 4.615, 24.301], [-1.021, 9.089, 24.362], [1.175, 2.568, 24.298], [3.354, 6.878, 24.312], [-5.056, 6.791, 24.43], [-2.889, 11.092, 24.342], [-0.675, 4.561, 24.425], [1.506, 9.0, 24.522]]}}], "notes_on_the_results": {"notes": ["in 1 of its 2 cells the two crystals have mixed, so the interface isn't abrupt: the barrier there is that of the mixed layer found, and not of the contact's own crystal and face, and the interface energy includes the heat of that reaction, as far as this thin cell and short search let it go", "the search could add or remove atoms at the chemical potentials given, as if from a reservoir, and the interface energy includes what that gained; had the two crystals been their only source, with pure elements left over, the same cells would give 1.50 J/m², or less if those elements reacted in turn"]}, "run_times": ["structure search with the learned potential PET-MAD, 3 runs (81 to 188 atoms): 701 to 1,419 s each on 16 vCPUs (AMD EPYC).", "r²SCAN relaxation in our DFT code, 2 runs (184 to 188 atoms): 265 to 382 s each on 16 vCPUs (AMD EPYC).", "r²SCAN single point in our DFT code (184 atoms): 500 s on 60 vCPUs (AMD EPYC).", "r²SCAN single point in our DFT code (188 atoms): 176 s on 60 vCPUs (AMD EPYC)."]}